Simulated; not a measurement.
{"formula": "BaSi6ON8", "space_group": "Imm2", "property": "relaxed structure and formation energy", "method": {"name": "r²SCAN", "program": "dft", "known_error": "On compounds other than oxides and halides in our tests, it missed measured formation enthalpies by 0.06 eV per atom and volumes by 1.6% on average. Its competing phases and elements may have used any of our builds. Put on one zero, their energies agreed within 0.13 meV per atom in nine of ten, but about one magnetic run in fifty ended in another state."}, "notes": ["A learned potential took the relaxation's first steps, and DFT finished it. No distortion of lower symmetry was looked for, except any that an order of spins or orbitals brings, so the crystal may be unstable against one.", "The hull is built from a list of measured and predicted phases of these elements, in the same method. Most of those were relaxed by a learned potential and then loosely by DFT, which in a few left the potential's cell as it was.", "A label such as Si1 counts that element's sites, in the structure's order.", "The formation energy is relative to bcc Ba, diamond Si, O₂ molecules and N₂ molecules.", "Our list of phases has no other structure of this formula, so none was compared.", "The gap in r²SCAN is typically 20 to 30% too narrow, by our tests."], "values": {"formation_energy_eV_per_atom": -1.545, "energy_above_hull_meV_per_atom": 0, "cohesive_energy_eV_per_atom": 5.99, "band_gap_eV": 4.79, "gap_is_direct": false, "least_direct_gap_eV": 4.9, "density_g_per_cm3": 3.77, "volume_Å3_per_atom": 11.94, "magnetic_order": "none", "dimensions_of_bonding": 3, "is_polar": true, "nearest_neighbours_Å": {"Si–O": 1.61, "Si–N": 1.67, "Ba–N": 2.81}, "neighbours": {"Ba": "14 N (2 at 2.81 and 12 at 3.17 to 3.54 Å, the nearest two 83° apart)", "Si1": "1 O at 1.61 Å and 3 N (1 at 1.71 and 2 at 1.72 Å) [SiON₃ tetrahedron, angles 103 to 113°]", "Si2": "4 N at 1.67 to 1.78 Å [SiN₄ tetrahedron, angles 104 to 116°]", "O": "2 Si at 1.61 Å (151° apart)", "N1": "2 Si at 1.67 Å (136° apart) and 2 Ba at 2.81 and 3.30 Å", "N2": "3 Si (1 at 1.71 and 2 at 1.78 Å) and 1 Ba at 3.17 Å", "N3": "3 Si (1 at 1.72, 1 at 1.74 and 1 at 1.76 Å) and 2 Ba at 3.38 and 3.54 Å"}, "shortest_distances_of_other_pairs_Å": {"Si–Si": 2.88, "Ba–Si": 3.68}, "lowest_mixture_of_other_formulas": [{"formula": "BaSi7N10", "space_group": "Pc", "share_of_atoms": 0.562, "formation_energy_eV_per_atom": -1.343, "structure_is_from": "the Materials Project"}, {"formula": "Si3N4", "space_group": "P6_3/m", "share_of_atoms": 0.219, "formation_energy_eV_per_atom": -1.283, "structure_is_from": "the Materials Project"}, {"formula": "BaSi2O2N2", "space_group": "Pbcn", "share_of_atoms": 0.219, "formation_energy_eV_per_atom": -2.287, "structure_is_from": "the Materials Project"}], "energy_above_that_mixture_meV_per_atom": -9}, "structure": {"cell": {"a": 8.12, "b": 9.717, "c": 4.841}, "sites": [["Ba", "2a", 0, 0, 0], ["Si", "4d", 0, 0.339, 0.4615], ["Si", "8e", 0.1959, 0.3406, 0.9653], ["O", "2b", 0, 0.5, 0.379], ["N", "4c", 0.2282, 0, 0.4356], ["N", "4d", 0, 0.3121, 0.8111], ["N", "8e", 0.1747, 0.2776, 0.3037]], "relaxed_in": "r²SCAN", "before_relaxation": {"source": "a calculated one from the Materials Project", "space_group": "Imm2", "cell": {"a": 8.172, "b": 9.8, "c": 4.871}, "sites": [["Ba", "2a", 0, 0, 0], ["Si", "4d", 0, 0.3393, 0.4717], ["Si", "8e", 0.1965, 0.3413, 0.9755], ["O", "2b", 0, 0.5, 0.3848], ["N", "4c", 0.2259, 0, 0.4443], ["N", "4d", 0, 0.3129, 0.8218], ["N", "8e", 0.1755, 0.2784, 0.3148]]}}, "notes_on_the_results": {"notes": ["Through its 14 N, Ba shares faces with 4 Si, edges with 2 Ba and 10 Si, and corners with 8 Ba and 6 Si. Through its 1 O and 3 N, Si1 shares an edge with 1 Ba, and corners with 3 Ba and 7 Si (Si–N/O–Si 112 to 151°). Through its 4 N, Si2 shares a face with 1 Ba, edges with 2 Ba, and corners with 7 Si (Si–N–Si 112 to 136°).", "The relaxed crystal is itself among the listed phases, one from the Materials Project, and the Materials Project or the COD lists a sample in its space group.", "No moments survive from a start with parallel spins.", "The band gap is indirect, from the zone-boundary point k = (0, 1, 0) to the zone-boundary point k = (0.5, 0, 0.5). The least direct gap lies at the zone-boundary point k = (0.5, 0, 0.5). Here k is in the reciprocal axes of the conventional cell."]}, "run_times": {"relaxation_and_ground_state": ["r²SCAN single point, 2 runs (16 atoms): 16 s (45 k-points, spin-polarised) and 21 s (256 k-points) on 4 vCPUs (AMD EPYC).", "r²SCAN relaxation (16 atoms, 45 k-points, 5 steps): 12 s on 4 vCPUs (AMD EPYC).", "r²SCAN single point with band energies (16 atoms, 45 k-points, bands at 71 k-points): 10 s on 16 vCPUs (AMD EPYC).", "r²SCAN single point with band energies (16 atoms, 45 k-points, bands at 15 k-points): 8 s on 4 vCPUs (AMD EPYC).", "Together these used 6.5 vCPU-minutes."]}}